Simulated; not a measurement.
{"formula": "Cu4AgZn8", "space_group": "I4/mmm", "property": "optical response and colour of a metal", "method": {"name": "r²SCAN", "program": "dft", "known_error": "In our tests on 21 metals, its reflectance near 633 nm missed the measured one by 4 percentage points in the median, but by 19 to 28 in copper, TiN and AuAl₂, and in an earlier test by 38 in VN."}, "notes": ["The spectrum is that of independent particles, without local fields or spin–orbit coupling. The free electrons' damping isn't calculated, but taken as 0.1 eV. The transitions between bands are smeared by 0.1 eV, and their lifetimes, which would smooth peaks and dips, are left out.", "A reflectance is a flat surface's at normal incidence, and the colour is that of its mirror reflection in daylight. They and ε are means over polarisations. The film is free-standing and has that mean ε, and the sunlight is AM1.5G. The sphere is far smaller than the wavelength, and a value for a range is a mean over photon energy.", "r²SCAN puts the filled d bands of Cu too high, so any transitions from them begin too low, in a true metal by some tenths of an eV.", "The lowest plasmon is taken as the first energy at which ε₁ rises through zero with an ε₂ under 2, or under 5 if that zero is sharp. The strongest peak of energy loss can lie far higher. Over 8 eV ε₁ often grazes zero, so the plasmon can be many eV wide, and another zero could have counted. Its energy hasn't been tested against measurement."], "values": {"unscreened_plasma_energy_of_free_electrons_eV": 5.72, "least_unscreened_plasma_energy_over_polarisations_eV": 5.59, "polarisation_of_plasmon_and_onset": "none, as they are those of the mean ε", "lowest_plasmon_eV": 12.54, "interband_onset_eV": null, "reflectance_percent": {"450 nm": 75, "550 nm": 75, "633 nm": 75, "650 nm": 75}, "permittivity_at_633_nm": {"ε1": -24, "ε2": 30}, "interband_ε2": {"0.5 eV": 81, "0.75 eV": 65, "1 eV": 47, "1.25 eV": 61, "1.5 eV": 47, "2 eV": 28, "3 eV": 9.7, "5 eV": 4.4}, "plasmonic_quality_−ε1/ε2_at_633_nm": 0.79, "colour_CIELAB": {"L*": 89, "a*": 1, "b*": 0, "C*": 1}, "sunlight_absorbed_by_an_opaque_piece_percent": 25, "daylight_through_a_10_nm_film_percent": 15, "width_of_hyperbolic_range_eV": 0.0, "absorption_of_a_small_sphere_in_water_um2_per_um3": {"400 to 700 nm": 9.8, "700 to 1350 nm": 2.6}, "mean_interband_ε2_from_800_to_2500_nm": 57}, "structure": {"cell": {"a": 8.495, "c": 4.938}, "sites": [["Cu", "8f", 0.25, 0.25, 0.25], ["Ag", "2a", 0, 0, 0], ["Zn", "8i", 0.3389, 0, 0], ["Zn", "8j", 0.285, 0.5, 0]], "relaxed_in": "r²SCAN", "starting_structure": "a calculated one from the Alexandria database"}, "ground_state": {"method": "r²SCAN", "program": "dft", "energy_above_hull_meV_per_atom": 38, "magnetic_order": "none"}, "notes_on_the_results": {"notes": ["The free electrons' plasma energy is 5.72 eV (5.8 across c and 5.6 along c). With the transitions between bands, the lowest plasmon lies at 12.54 eV, where the mean ε₁ rises through zero and ε₂, with the free electrons' part, is 1.1.", "The mean ε₂ of the transitions between bands is already over 1 at 0.3 eV, the lowest energy that is looked at, so no onset is given. A clear window, in which it stays under 1 just above the plasmon, is looked for only where the plasmon lies under 5 eV.", "At 633 nm, depending on the polarisation, it reflects 74% across c and 79% along c, a contrast of 5 points.", "The absorption of a small sphere of it in water has no strong, clear peak between 0.5 and 5 eV, but rises to 122 μm² per μm³ by 5 eV. The sphere's plasmon needs ε₁ near −3.5 and a small ε₂.", "From 0.94 eV to 1.29 eV, ε₁ is negative for one polarisation and positive for another. But to count as hyperbolic it has to be larger in size than ε₂ in both, and no such range is 0.05 eV wide. Within that stretch it comes nearest at 1.09 eV, where ε is −17 + 54i across c and 16 + 51i along c."]}, "run_times": {"this_property": ["r²SCAN single point with independent-particle optics (13 atoms, 320 k-points, 80-point k-mesh for the optics, 153 bands, k·p interpolation between the k-points): 71 s on 4 vCPUs (AMD EPYC)."]}}